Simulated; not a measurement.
{"formula": "LaGdCu2O2Te2", "space_group": "P4mm", "property": "magnetic ordering temperature, exchange couplings and magnons", "method": {"name": "r²SCAN fit to collinear orders' energies, with a classical Monte Carlo", "program": "The DFT code and UppASD 6.0.2", "known_error": "Our tests had too few crystals with such spins to give its error."}, "notes": ["The couplings are from the energies of collinear orders, with the relaxed crystal held. 14 runs were made, in cells of up to 32 atoms. The k-meshes have 16 to 36 points.", "The Curie–Weiss temperature is much rougher than an ordering temperature, and can have the wrong sign where couplings compete.", "A coupling's neighbours are the number of such pairs that an atom of its first site has, on average.", "With the same couplings, quantum spins S would have mean-field and Curie–Weiss temperatures (S + 1)/S times as large as these classical ones.", "The model leaves out the spins' dipolar energy, which matters where they order at a few kelvin.", "The values leave out spin–orbit coupling.", "The remaining notes are on the crystal's structure and ground state.", "The gap in r²SCAN is typically 20 to 30% too narrow, by our tests.", "With spin–orbit coupling a gap in r²SCAN is usually too narrow, so it needn't be nearer the real one than the gap without.", "r²SCAN can choose the wrong magnetic order, or give one to a crystal that really has none."], "caution": "Some of these results are doubtful; see the notes after them.", "values": {"neel_temperature_K": 2.3, "mean_field_temperature_K": 5.9, "curie_weiss_temperature_K": -6.7, "model_keeps_the_order": true, "magnon_bandwidth_meV": 0.44, "fastest_magnon_speed_km_per_s": 0.19, "mean_spins_with_what_they_induce_μB": {"Gd": 7.0}, "chief_couplings": [{"pair": "Gd–Gd", "distance_Å": 4.1, "neighbours": 4, "spins": "opposed", "J_meV": -0.41}, {"pair": "Gd–Gd", "distance_Å": 5.8, "neighbours": 4, "spins": "parallel", "J_meV": -0.03}]}, "structure": {"cell": {"a": 4.099, "c": 9.388}, "sites": [["La", "1a", 0, 0, 0], ["Gd", "1b", 0.5, 0.5, 0.2443], ["Cu", "2c", 0.5, 0, 0.6214], ["O", "2c", 0.5, 0, 0.1308], ["Te", "1a", 0, 0, 0.4431], ["Te", "1b", 0.5, 0.5, 0.7991]], "relaxed_in": "r²SCAN", "starting_structure": "a calculated one from the Open Quantum Materials Database"}, "ground_state": {"method": "r²SCAN", "program": "dft", "energy_above_hull_meV_per_atom": 29, "magnetic_order": "antiferromagnetic"}, "notes_on_the_results": {"notes": ["They are fitted to E = −Σ J e·e over pairs of unit vectors, so a positive J favours parallel spins. There are 4 couplings, out to 9.4 Å, which take in those of longer bonds. Of the couplings, 2 are too small to tell from none, and taken as none. The fit misses the energies by 0.02 meV per spin, where those energies span 1.7 meV per spin. So large a misfit could hide weak couplings that matter, so the results are rough.", "All of one atom's couplings add up to: Gd +1.53 meV. In such a sum each counts as positive where it favours this order. In the model, parallel spins lie 1.6 meV per spin above this order, with the structure held.", "In the model this order is stable against every small turn, so no spiral, canting or other order lies lower.", "In one direction its order has next to no stiffness, since its layers or chains are hardly coupled or since couplings cancel, and a lone layer or chain of such spins never quite orders. So the Monte Carlo's figure is only an estimate: the temperature at which the order spreads across the finite sample that was simulated, or across one of its layers. Whether and where the real crystal orders would depend on its anisotropy and on quantum fluctuations, which are left out.", "The magnons are from linear spin-wave theory without anisotropy. The long waves' speed in the slowest direction couldn't be settled."]}, "run_times": {"this_property": ["r²SCAN single point, 14 runs (spin-polarised): from 18 s (16 atoms, 32 k-points) to 2.0 min (32 atoms, 16 k-points) on 4 vCPUs, summing to 13 min.", "UppASD, classical Heisenberg Monte Carlo temperature scan with the model's ground state and spin waves (2 spins and 8 couplings per cell, supercells of some thousands of spins): 29 s on 16 vCPUs (AMD EPYC).", "Together these used 60 vCPU-minutes."]}}